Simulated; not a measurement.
{"formula": "Au4GaGe", "space_group": "P2/m", "property": "Mössbauer parameters", "of": {"nucleus": "197Au"}, "method": {"name": "r²SCAN", "program": "dft", "known_error": "Those of linear gold(I) were 11 to 38% too small, and those of square-planar gold(III) up to 1.9 mm/s off, most of all where the measured one is near zero."}, "notes": ["Spin–orbit coupling is left out, which can move the gradients at and beside Au. In our tests it moved some heavy elements' by next to nothing, and Bi's in Bi₂Se₃ by over half."], "values": {"sites": {"Au1": {"isomer_shift_mm_per_s": null, "quadrupole_splitting_mm_per_s": -1.43, "Vzz_1e21_V_per_m2": -13.3, "asymmetry": 0.23, "Vzz_axis": "towards a neighbouring Ga"}, "Au2": {"isomer_shift_mm_per_s": null, "quadrupole_splitting_mm_per_s": -1.16, "Vzz_1e21_V_per_m2": -10.9, "asymmetry": 0.12, "Vzz_axis": "towards a neighbouring Au"}}}, "structure": {"cell": {"a": 3.894, "b": 3.497, "c": 7.953, "beta": 90.04}, "sites": [["Au", "2m", 0.1017, 0, 0.6707], ["Au", "2n", 0.3924, 0.5, 0.1664], ["Ga", "1a", 0, 0, 0], ["Ge", "1h", 0.5, 0.5, 0.5]], "relaxed_in": "r²SCAN", "starting_structure": "a calculated one from the Alexandria database"}, "ground_state": {"method": "r²SCAN", "program": "dft", "energy_above_hull_meV_per_atom": 88, "magnetic_order": "none"}, "notes_on_the_results": {"notes": ["The parameters are for atoms at rest. Velocities are for the γ ray of 77.3 keV. The splitting has the sign of eQVzz, for the ground level's tabulated quadrupole moment Q of +547 mb (Stone, IAEA, INDC(NDS)-0833, 2021). A site's number counts its element's sites in the structure's order.", "At Au1 the isomer shift comes out as +1.75 mm/s.", "At Au2 the isomer shift comes out as +1.83 mm/s.", "By Löwdin's projections in the DFT code, Au1's d orbitals hold 9.66 electrons, and dxy + dx²−y² − (dxz + dyz)/2 − dz² is +0.05, with z along the axis of Vzz; Au2's d orbitals hold 9.66 electrons, and dxy + dx²−y² − (dxz + dyz)/2 − dz² is +0.03, with z along the axis of Vzz. These counts move charge from anions to cations, so they compare only between sites with like neighbours, and to about 0.03 electron. A positive imbalance makes Vzz more positive, but uneven p orbitals, which aren't counted, often outweigh it.", "The isomer shift is against a source in Pt, from the density at the nucleus by a straight line that is fitted to the measured shifts of 12 sites. It misses those by nearly a fifth of their range, so the shift isn't given as a value."]}, "run_times": {"this_property": ["r²SCAN single point with electric field gradients (6 atoms, 3,570 k-points): 30 s on 16 vCPUs (Intel Xeon).", "r²SCAN single point with electric field gradients on a coarser k-mesh as a check (6 atoms, 1,664 k-points): 1.7 min on 4 vCPUs (Intel Xeon).", "r²SCAN single point (6 atoms, 800 k-points): 74 s on 4 vCPUs (AMD EPYC).", "Together these used 20 vCPU-minutes."]}}